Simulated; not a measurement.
{"formula": "Ag3IrI2F6", "space_group": "C2/m", "property": "band gap", "method": {"name": "HSE06, without phonons or spin–orbit coupling", "program": "dft", "known_error": "In our one test on a magnet of a 4d or 5d metal HSE06's gap was about 2 eV wider than the measured one, and in 44 magnetic insulators of 3d metals it missed by 0.7 eV on average."}, "notes": ["Whether the gap is direct is judged in the zone of the magnetic cell, which is twice as large as the crystal's primitive cell and folds its bands.", "Spin–orbit coupling, which is left out, may narrow or close this gap.", "In our tests on 207 iodides, it took 0.2 eV off the gap in the median, and up to 0.5.", "HSE06 with spin–orbit coupling isn't set up here for magnets.", "An atomic sphere holds only a third to three quarters of a 4d or 5d ion's spin.", "The remaining notes are on the crystal's structure and ground state.", "Without a U, r²SCAN can turn an insulating oxide or halide with moments into a metal.", "The magnetic orders were compared without spin–orbit coupling, which is strong on Ir, and can change which is lowest.", "r²SCAN can give a metal moments that are too large, or that the real one lacks, and can choose the wrong order."], "values": {"band_gap_eV": 0.34, "gap_type": "indirect", "least_direct_gap_eV": 0.37, "band_gap_with_spin_orbit_eV": null, "sizes_of_the_largest_moments_within_atomic_spheres_μB": {"Ir": 0.87, "F": 0.12}}, "structure": {"cell": {"a": 13.728, "b": 7.015, "c": 4.962, "beta": 89.86}, "sites": [["Ag", "2a", 0, 0, 0], ["Ag", "4f", 0.25, 0.25, 0.5], ["Ir", "2d", 0, 0.5, 0.5], ["I", "4i", 0.1916, 0, 0.1204], ["F", "4i", 0.3885, 0, 0.7212], ["F", "8j", 0.0633, 0.3016, 0.7028]], "relaxed_in": "r²SCAN", "starting_structure": "a calculated one from the Alexandria database"}, "ground_state": {"method": "r²SCAN", "program": "dft", "energy_above_hull_meV_per_atom": 0, "band_gap_eV": 0.0, "band_gap_with_spin_orbit_eV": 0.0, "magnetic_order": "antiferromagnetic"}, "notes_on_the_results": {"notes": ["The remaining notes are on the crystal's structure and ground state.", "Spin–orbit coupling takes the ground state's density of states at the Fermi level from 0.14 to 0.26 per eV per atom."]}, "run_times": {"this_property": ["HSE06 single point with band energies, 3 runs (24 atoms, 32 k-points, spin-polarised): from 82 s to 2.6 min (both of those: bands at 6 k-points) on 32 vCPUs, summing to 5.5 min.", "PBEsol+U single point, 4 runs (24 atoms, 6 k-points, spin-polarised): 10 to 17 s each on 4 vCPUs (AMD EPYC), summing to 52 s.", "PBEsol+U search for the lowest filling of the orbitals (24 atoms, 6 k-points, spin-polarised, light settings): 3.3 min on 4 vCPUs (AMD EPYC).", "PBEsol+U single point (24 atoms, 6 k-points, spin-polarised): 22 s on 4 vCPUs (AMD EPYC).", "Together these used 3.3 vCPU-hours."]}}